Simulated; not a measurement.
{"formula": "K9Fe2O7", "space_group": "P2_13", "property": "relaxed structure and formation energy", "method": {"name": "r²SCAN+U (U = 2.5 eV on Fe)", "program": "dft", "known_error": "On oxides and halides with a U in our tests, it missed measured formation enthalpies by 0.03 eV per atom and volumes by 1% on average. Its competing phases and elements may have used any of our builds. Put on one zero, their energies agreed within 0.13 meV per atom in nine of ten, but about one magnetic run in fifty ended in another state."}, "notes": ["The hull is built from a list of measured and predicted phases of these elements, in the same method. Most of those were relaxed by a learned potential and then loosely by DFT, which in a few left the potential's cell as it was.", "The energies of the metals with a U, and of O₂, F₂ and Cl₂, each have a shift that is fitted to measured formation enthalpies.", "A label such as K1 counts that element's sites, in the structure's order.", "The formation energy is relative to bcc K, Fe's fitted energy and O₂'s fitted energy.", "Our list of phases has no other structure of this formula, so none was compared.", "In our tests on oxides, the gap in r²SCAN with a U missed measured ones by 0.5 eV on average, and was about as often too wide as too narrow.", "r²SCAN+U can choose the wrong magnetic order, or give one to a crystal that really has none."], "caution": "Some of these results are doubtful; see the notes after them.", "values": {"formation_energy_eV_per_atom": -1.509, "energy_above_hull_meV_per_atom": 0, "band_gap_eV": 2.48, "gap_is_direct": true, "least_direct_gap_eV": 2.48, "density_g_per_cm3": 2.92, "volume_Å3_per_atom": 18.2, "magnetic_order": "ferromagnetic", "kind_of_order_is_decided_in_this_method": false, "net_moment_μB_per_formula_unit": 9.0, "dimensions_of_bonding": 3, "is_polar": false, "nearest_neighbours_Å": {"Fe–O": 1.88, "K–O": 2.63}, "neighbours": {"K1": "6 O (3 at 2.66 and 3 at 3.02 Å) [KO₆ octahedron, uneven bonds, angles 84 to 92°]", "K2": "6 O (3 at 2.72 and 3 at 3.04 Å)", "K3": "3 O at 2.66 Å [KO₃, with angles of 99°]", "K4": "6 O (5 at 2.77 to 3.02 and 1 at 3.48 Å), 4 K at 3.20 to 3.35 Å and 1 Fe at 3.31 Å", "K5": "5 O at 2.63 to 2.85 Å", "Fe1": "4 O (3 at 1.92 and 1 at 1.93 Å) [FeO₄ tetrahedron]", "Fe2": "3 O at 1.88 Å [FeO₃ trigonal plane]", "O1": "1 Fe at 1.93 Å and 6 K (3 at 2.63 and 3 at 3.02 Å)", "O2": "1 Fe at 1.88 Å and 7 K (6 at 2.66 to 2.96 and 1 at 3.48 Å)", "O3": "1 Fe at 1.92 Å and 7 K at 2.63 to 3.04 Å"}, "shortest_distances_of_other_pairs_Å": {"K–K": 3.09, "K–Fe": 3.1}, "lowest_mixture_of_other_formulas": [{"formula": "K5FeO4", "space_group": "Pbca", "share_of_atoms": 0.556, "formation_energy_eV_per_atom": -1.542, "structure_is_from": "the Materials Project"}, {"formula": "K4FeO3", "space_group": "P-1", "share_of_atoms": 0.444, "formation_energy_eV_per_atom": -1.456, "structure_is_by_analogy": true}], "energy_above_that_mixture_meV_per_atom": -5}, "structure": {"cell": {"a": 10.942}, "sites": [["K", "4a", 0.0189, 0.0189, 0.0189], ["K", "4a", 0.1823, 0.1823, 0.1823], ["K", "4a", 0.8511, 0.8511, 0.8511], ["K", "12b", 0.0296, 0.788, 0.5837], ["K", "12b", 0.0359, 0.7458, 0.089], ["Fe", "4a", 0.3476, 0.3476, 0.3476], ["Fe", "4a", 0.6775, 0.6775, 0.6775], ["O", "4a", 0.4496, 0.4496, 0.4496], ["O", "12b", 0.0651, 0.6925, 0.3327], ["O", "12b", 0.0921, 0.8169, 0.8451]], "relaxed_in": "r²SCAN+U (U = 2.5 eV on Fe)", "before_relaxation": {"source": "a calculated one from the Materials Project", "space_group": "P2_13", "cell": {"a": 11.139}, "sites": [["K", "4a", 0.0133, 0.0133, 0.0133], ["K", "4a", 0.1754, 0.1754, 0.1754], ["K", "4a", 0.8471, 0.8471, 0.8471], ["K", "12b", 0.0319, 0.781, 0.5855], ["K", "12b", 0.0349, 0.7409, 0.0878], ["Fe", "4a", 0.3451, 0.3451, 0.3451], ["Fe", "4a", 0.678, 0.678, 0.678], ["O", "4a", 0.446, 0.446, 0.446], ["O", "12b", 0.0696, 0.6893, 0.3349], ["O", "12b", 0.0895, 0.8164, 0.8384]]}}, "notes_on_the_results": {"notes": ["DFT reaches this structure both by itself and after a learned potential has taken the relaxation's first steps. No distortion of lower symmetry was looked for, except any that an order of spins or orbitals brings, so the crystal may be unstable against one.", "Another state ties with parallel spins, which are shown by convention.", "The relaxed crystal is itself among the listed phases, one from the Materials Project, and the Materials Project or the COD lists a sample in its space group.", "The magnetic order is undecided, since the lowest states are too close to rank with confidence.", "The gap depends on the order: in r²SCAN+U and on the same k-points, another state, with opposed spins and no net moment, has a gap that is 0.18 eV wider.", "Occupations of the d shells' natural orbitals, out of 1 for each spin, with U = 2.5 eV on Fe: Fe1, majority 1.00 × 2, 0.99 × 3 and minority 0.23 × 3, 0.14 × 2; Fe2, majority 1.00 × 2, 0.99 × 2, 0.94 and minority 0.83, 0.18 × 2, 0.07 × 2.", "The electrons with a U may settle in several states, and this is the lowest that a search found in this cell.", "The band gap is direct, at Γ. Both edges of the gap belong to the majority spin. The valence bands are as high at a point near k = (0.17, 0.17, 0.17), to within 0.01 eV. Here k is in the reciprocal axes of the conventional cell."]}, "run_times": {"relaxation_and_ground_state": ["The learned potential PET-OMat, first guess at the structure, which DFT may not use (72 atoms): 14 s on 4 vCPUs (AMD EPYC).", "r²SCAN+U single point, 34 runs: from 29 s (72 atoms, 2×2×2 k-mesh, spin-polarised) to 5.7 min (72 atoms, 3×3×3 k-mesh, spin-polarised, light settings) on 16 vCPUs, summing to 73 min.", "r²SCAN+U single point, 2 runs (72 atoms, 4 k-points, spin-polarised, light settings): 65 to 69 s each on 4 vCPUs (Intel Xeon).", "r²SCAN+U search for the lowest filling of the orbitals, 2 runs (72 atoms, 4 k-points, spin-polarised, light settings): 42 to 47 s each on 16 vCPUs (AMD EPYC).", "r²SCAN+U search for the lowest filling of the orbitals (72 atoms, 4 k-points, spin-polarised, light settings): 3.0 min on 4 vCPUs (Intel Xeon).", "r²SCAN+U relaxation, 2 runs (72 atoms, spin-polarised, 5 steps): 45 s (2×2×2 k-mesh) and 62 s (4 k-points) on 16 vCPUs.", "r²SCAN+U single point with band energies, 2 runs (72 atoms, 32 k-points, spin-polarised): 2.8 min (bands at 9 k-points) and 3.5 min (bands at 19 k-points) on 16 vCPUs (Intel Xeon).", "Together these used 22 vCPU-hours."]}}